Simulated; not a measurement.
{"material": "amorphous SiO₂/largely crystalline HfO₂ with an oxide layer of 75% Th and 25% Al", "family": "dipole layers between amorphous silica and largely crystalline hafnia", "design": {"dopant": "Th", "codopant": "Al", "share": 25}, "added_cations_1e14_per_cm2": {"Al": 1.81, "Th": 5.44}, "method": "Learned potentials made this structure. NEP89 quenched the two films, and PET-MAD relaxed them, and then, with every mass set to 25 u, melted the middle of the stack at 5000 K, held it at 3200 K for 4.5 ps, cooled it to 1400 K in 9 ps and then to 100 K, and relaxed it. r²SCAN at 500 eV (PAW, Γ point, dipole correction) then relaxed it for up to 12 steps, towards 0.12 eV/Å. Atoms tagged 0 stayed where the potentials put them, and those tagged 2 moved as one body. The undoped stacks' and crystalline oxides' values were calculated beforehand in the DFT code, with the same PAW files. A threshold shift is the vacuum step of a blank, which is the same stack with a layer of HfO₂, less this stack's.", "check_against_measurements": "This method missed its check: for six elements, differences between mean shifts were 0.32 V off, where 0.25 was allowed and predicting no change gives 0.44. That supports a large change's direction, and not its size. The other quantities are unchecked. Measured with Al alone, in other stacks: +40 mV for each 10¹⁴/cm² (Suarez-Segovia et al., IEEE Electron Device Letters), and +0.12 V for 0.56 nm of its oxide (Zheng et al., IEEE Transactions on Electron Devices, 2022). No measured shift was compared for Th.", "limits": "There is no silicon channel, gate metal or fixed charge, and the layer was put at the interface by hand. The potentials have no explicit long-range electrostatics. PET-MAD's energies favour large dipoles more than r²SCAN's do, so it probably exaggerates differences between layers. The slab's free faces can set its gap. The melt's height is fixed by an assumed volume for each oxide, which the added thickness mostly repeats.", "note": "This is one small glass. Its step scatters from glass to glass by 0.6 to 1.2 V, depending on the layer, so only the mean of many is a prediction. A state's shares are as the DFT code divides it among the atoms, and another division would give other shares.", "zero_of_the_shifts": "The blank only adds HfO₂ to HfO₂, which should shift nothing, yet its vacuum step lies 0.26 ± 0.05 V from that of the stack with no layer, for an unknown cause. So the zero of these shifts is unsure by about that much, and those from the blank were mostly more negative than the measured ones. This layer's mean shift is negative from the blank and positive from the stack with no layer, so the calculation doesn't show which way it moves a threshold.", "threshold_shift_of_all_cells_V": {"mean": -0.252, "standard_error": 0.064, "cells": 127, "mean_from_the_stack_with_no_layer": 0.019}, "r2SCAN": {"vacuum_step_hafnia_less_silica_eV": -0.587, "slab_gap_eV": 2.46, "highest_filled_state_shares": {"O": 0.94, "Si": 0.02, "Hf": 0.0, "Th": 0.04, "Al": 0.0}, "lowest_empty_state_shares": {"O": 0.43, "Si": 0.56, "Hf": 0.0, "Th": 0.0, "Al": 0.0}, "threshold_shift_V": -0.584, "largest_force_left_eV_per_angstrom": 0.091, "dopants": {"Al": {"effective_coordination_number": 4.78, "oxygen_bond_angstrom": 1.832, "share_of_its_oxygens_on_Si": 0.2, "share_of_its_oxygens_on_Hf": 0.8}, "Th": {"effective_coordination_number": 5.98, "oxygen_bond_angstrom": 2.347, "share_of_its_oxygens_on_Si": 0.42, "share_of_its_oxygens_on_Hf": 0.58}}, "Si_O_Si_bridges": 39, "oxygens_on_one_Si": 17, "O_O_bonds": 0}, "structure_from_the_learned_potentials": {"cell_angstrom": [10.5, 10.5, 29.0], "elements": "O O O O O Si Si O O O O O O O Si O O Si O O O Si Si Si Si O O Si O O O Si O Si O O O O O O O Si O O O Si O Si O O Si Si O O Si O Si O O Si Si O O O Si O Si O O Si O Si Hf Hf Hf Hf Hf O O O O Hf O O Hf O Hf Hf Hf O O O O Hf O Hf O O O O O O O O O O O O O O O Hf Hf O Hf O Hf O O O Hf O Hf O O O O Hf O Hf O Hf Hf Hf O O O O O O O O O Hf Th O Th Al Th Th O O Th O O O O O Th O O O O Al O O O", "tags": "11101111001111100001111010001011000001101101100001000001001011000110000121212121212221212211122211122221221121121221221211112211111121221221221111111111111111111111111", "positions_angstrom": [[6.701, 5.248, 15.125], [1.769, 7.328, 10.214], [2.2, 4.484, 9.947], [6.349, 4.383, 5.705], [7.085, 8.97, 9.21], [5.312, 6.026, 15.452], [10.198, 2.718, 11.149], [1.246, 1.469, 18.08], [3.03, 7.819, 6.058], [0.044, 4.913, 8.436], [7.556, 10.184, 11.505], [5.414, 3.288, 13.285], [4.58, 7.193, 14.556], [5.225, 7.634, 11.372], [2.204, 0.221, 14.675], [4.617, 9.996, 6.226], [5.6, 1.878, 5.712], [1.66, 4.864, 8.492], [2.139, 3.711, 7.46], [10.256, 4.107, 11.927], [7.752, 7.375, 11.212], [5.263, 3.629, 11.699], [2.53, 8.613, 9.562], [7.954, 4.515, 5.97], [6.288, 6.573, 10.866], [3.749, 8.804, 8.407], [10.024, 2.492, 7.391], [2.183, 3.877, 5.839], [5.763, 2.741, 10.37], [4.959, 3.397, 7.785], [2.101, 3.017, 16.112], [8.394, 0.628, 12.574], [3.728, 3.622, 5.409], [8.817, 10.15, 6.106], [9.662, 0.844, 5.374], [1.021, 2.878, 5.244], [1.15, 9.013, 8.404], [3.61, 3.449, 11.671], [6.366, 6.456, 9.233], [2.187, 6.271, 7.897], [9.631, 1.318, 11.782], [2.632, 2.966, 10.464], [5.723, 0.973, 8.184], [9.522, 9.128, 10.234], [3.001, 9.504, 10.811], [6.803, 7.678, 8.257], [1.872, 5.429, 5.43], [10.202, 9.527, 8.888], [5.679, 7.827, 7.088], [0.784, 0.97, 14.457], [5.149, 3.364, 6.157], [10.038, 2.383, 5.763], [9.385, 9.998, 7.607], [8.171, 4.303, 7.585], [5.798, 0.552, 6.602], [3.484, 2.055, 9.432], [9.48, 3.697, 8.333], [8.848, 3.365, 5.224], [8.657, 10.086, 13.827], [4.233, 8.568, 6.892], [7.328, 9.828, 14.872], [9.309, 2.984, 9.771], [7.244, 10.468, 6.222], [8.555, 5.945, 5.453], [9.135, 7.288, 6.172], [1.241, 2.232, 10.773], [5.04, 2.263, 8.962], [8.223, 7.359, 7.531], [0.26, 7.228, 6.35], [1.817, 6.752, 6.386], [8.934, 8.699, 5.371], [7.885, 8.895, 10.627], [1.032, 1.435, 23.34], [5.075, 4.995, 19.689], [3.626, 3.185, 22.255], [10.497, 8.412, 19.574], [8.875, 6.685, 22.232], [5.249, 2.648, 15.884], [2.51, 4.934, 21.96], [6.329, 3.487, 19.361], [7.755, 4.936, 21.948], [3.749, 2.961, 14.779], [4.997, 3.189, 23.729], [7.439, 10.179, 23.765], [6.291, 1.434, 23.352], [1.258, 10.186, 19.862], [3.627, 6.687, 22.253], [0.261, 1.618, 16.272], [8.873, 10.185, 22.231], [2.184, 3.183, 23.776], [7.877, 8.621, 15.841], [4.227, 10.24, 20.067], [6.342, 6.546, 19.522], [6.292, 4.935, 23.349], [10.241, 3.185, 23.707], [1.036, 4.932, 23.342], [9.66, 6.305, 16.08], [9.227, 8.408, 18.027], [1.059, 6.606, 19.578], [5.036, 1.441, 21.77], [5.037, 8.435, 21.768], [7.44, 6.685, 23.763], [2.182, 6.685, 23.769], [6.724, 8.978, 18.474], [7.756, 8.434, 21.944], [10.284, 1.438, 21.75], [6.0, 9.627, 14.007], [9.208, 1.801, 17.975], [10.284, 8.439, 21.752], [3.789, 1.524, 18.202], [3.851, 3.185, 20.153], [6.293, 8.432, 23.347], [10.252, 4.946, 19.548], [7.44, 3.186, 23.765], [1.036, 8.436, 23.34], [3.866, 6.736, 20.095], [3.625, 10.188, 22.252], [4.996, 10.188, 23.724], [3.761, 4.742, 18.163], [2.181, 10.186, 23.773], [2.606, 10.23, 18.295], [1.009, 4.747, 17.723], [5.177, 1.605, 19.628], [1.819, 6.749, 15.76], [10.242, 6.686, 23.706], [4.996, 6.687, 23.728], [9.068, 3.063, 20.189], [5.232, 8.356, 19.616], [5.471, 6.515, 16.982], [0.48, 4.845, 15.729], [9.884, 10.351, 16.519], [2.483, 3.177, 18.351], [8.873, 3.186, 22.232], [10.467, 1.406, 19.684], [2.508, 1.437, 21.957], [10.284, 4.933, 21.754], [2.168, 9.227, 14.068], [2.511, 8.439, 21.959], [5.034, 4.94, 21.769], [1.279, 8.61, 17.877], [10.24, 10.191, 23.706], [7.755, 1.434, 21.954], [9.126, 6.674, 20.06], [8.155, 10.292, 17.768], [0.842, 6.181, 11.976], [7.324, 0.624, 15.921], [7.195, 2.99, 14.96], [7.945, 2.913, 18.806], [10.438, 8.39, 15.4], [4.132, 8.874, 12.818], [3.997, 4.995, 15.194], [9.71, 3.245, 15.562], [7.739, 6.744, 17.637], [7.57, 1.858, 13.169], [9.152, 10.256, 19.908], [3.9, 8.636, 18.134], [1.579, 4.932, 14.016], [6.943, 1.23, 18.758], [2.628, 6.744, 17.922], [3.411, 1.088, 14.024], [1.084, 3.278, 19.815], [8.612, 4.585, 18.23], [2.778, 6.899, 12.782], [2.892, 6.222, 14.4], [10.354, 7.403, 13.437], [2.304, 0.06, 16.29], [5.973, 5.09, 11.457]]}, "structure_after_r2SCAN": {"cell_angstrom": [10.5, 10.5, 29.0], "elements": "O O O O O Si Si O O O O O O O Si O O Si O O O Si Si Si Si O O Si O O O Si O Si O O O O O O O Si O O O Si O Si O O Si Si O O Si O Si O O Si Si O O O Si O Si O O Si O Si Hf Hf Hf Hf Hf O O O O Hf O O Hf O Hf Hf Hf O O O O Hf O Hf O O O O O O O O O O O O O O O Hf Hf O Hf O Hf O O O Hf O Hf O O O O Hf O Hf O Hf Hf Hf O O O O O O O O O Hf Th O Th Al Th Th O O Th O O O O O Th O O O O Al O O O", "tags": "11101111001111100001111010001011000001101101100001000001001011000110000121212121212221212211122211122221221121121221221211112211111121221221221111111111111111111111111", "positions_angstrom": [[6.76, 5.37, 14.932], [1.801, 7.327, 10.144], [2.229, 4.5, 9.933], [6.349, 4.383, 5.705], [7.052, 8.987, 9.177], [5.365, 6.128, 15.262], [10.217, 2.713, 11.112], [1.277, 1.707, 17.884], [3.03, 7.819, 6.058], [0.044, 4.913, 8.436], [7.537, 10.269, 11.376], [5.478, 3.303, 13.224], [4.61, 7.302, 14.393], [5.124, 7.681, 11.228], [2.167, 0.433, 14.424], [4.617, 9.996, 6.226], [5.6, 1.878, 5.712], [1.66, 4.864, 8.492], [2.139, 3.711, 7.46], [10.234, 4.093, 11.895], [7.665, 7.427, 11.222], [5.292, 3.657, 11.658], [2.514, 8.644, 9.532], [7.954, 4.515, 5.97], [6.224, 6.62, 10.834], [3.749, 8.804, 8.407], [10.024, 2.492, 7.391], [2.183, 3.877, 5.839], [5.795, 2.766, 10.34], [4.959, 3.397, 7.785], [2.144, 3.248, 15.939], [8.413, 0.686, 12.435], [3.728, 3.622, 5.409], [8.817, 10.15, 6.106], [9.662, 0.844, 5.374], [1.021, 2.878, 5.244], [1.15, 9.013, 8.404], [3.643, 3.477, 11.643], [6.379, 6.444, 9.212], [2.187, 6.271, 7.897], [9.696, 1.257, 11.639], [2.657, 2.983, 10.453], [5.723, 0.973, 8.184], [9.487, 9.053, 10.192], [2.914, 9.613, 10.736], [6.803, 7.678, 8.257], [1.872, 5.429, 5.43], [10.202, 9.527, 8.888], [5.679, 7.827, 7.088], [0.789, 1.241, 14.18], [5.149, 3.364, 6.157], [10.038, 2.383, 5.763], [9.385, 9.998, 7.607], [8.171, 4.303, 7.585], [5.798, 0.552, 6.602], [3.502, 2.061, 9.425], [9.48, 3.697, 8.333], [8.848, 3.365, 5.224], [8.659, 10.144, 13.678], [4.233, 8.568, 6.892], [7.306, 9.906, 14.699], [9.294, 2.989, 9.756], [7.244, 10.468, 6.222], [8.555, 5.945, 5.453], [9.135, 7.288, 6.172], [1.262, 2.262, 10.723], [5.052, 2.265, 8.958], [8.223, 7.359, 7.531], [0.26, 7.228, 6.35], [1.817, 6.752, 6.386], [8.934, 8.699, 5.371], [7.848, 8.919, 10.594], [1.093, 1.697, 23.096], [5.119, 5.257, 19.438], [3.688, 3.448, 22.011], [10.542, 8.659, 19.33], [8.936, 6.947, 21.988], [5.346, 2.786, 15.805], [2.571, 5.196, 21.716], [6.358, 3.752, 19.062], [7.816, 5.198, 21.703], [3.844, 3.032, 14.701], [5.058, 3.452, 23.484], [7.501, 10.442, 23.521], [6.353, 1.696, 23.107], [1.302, 10.427, 19.638], [3.689, 6.949, 22.008], [0.313, 1.787, 16.057], [8.934, 10.447, 21.987], [2.245, 3.445, 23.532], [7.86, 8.667, 15.598], [4.259, 10.496, 19.831], [6.382, 6.814, 19.306], [6.353, 5.197, 23.104], [10.303, 3.447, 23.463], [1.097, 5.195, 23.098], [9.713, 6.494, 15.919], [9.256, 8.649, 17.798], [1.099, 6.86, 19.344], [5.098, 1.704, 21.526], [5.098, 8.698, 21.524], [7.502, 6.948, 23.519], [2.244, 6.948, 23.525], [6.751, 9.23, 18.246], [7.817, 8.697, 21.7], [10.345, 1.701, 21.506], [5.992, 9.746, 13.815], [9.242, 2.039, 17.741], [10.346, 8.701, 21.508], [3.816, 1.76, 17.965], [3.907, 3.436, 19.915], [6.354, 8.695, 23.103], [10.303, 5.193, 19.322], [7.501, 3.448, 23.521], [1.097, 8.698, 23.096], [3.903, 6.998, 19.84], [3.686, 10.45, 22.007], [5.057, 10.45, 23.479], [3.763, 4.991, 17.951], [2.242, 10.448, 23.528], [2.632, 10.476, 18.066], [1.048, 4.972, 17.546], [5.206, 1.86, 19.38], [1.864, 6.879, 15.554], [10.304, 6.948, 23.462], [5.057, 6.949, 23.484], [9.101, 3.311, 19.951], [5.262, 8.616, 19.376], [5.5, 6.624, 16.794], [0.511, 5.02, 15.566], [9.864, 10.565, 16.265], [2.51, 3.418, 18.152], [8.934, 3.448, 21.988], [10.501, 1.66, 19.456], [2.57, 1.7, 21.713], [10.345, 5.196, 21.51], [2.089, 9.405, 13.921], [2.572, 8.701, 21.715], [5.096, 5.202, 21.525], [1.326, 8.855, 17.634], [10.301, 10.453, 23.461], [7.817, 1.697, 21.71], [9.168, 6.919, 19.816], [8.191, 10.529, 17.592], [0.842, 6.207, 11.887], [7.305, 0.712, 15.726], [7.292, 3.101, 14.822], [7.987, 3.165, 18.576], [10.417, 8.558, 15.155], [4.079, 8.983, 12.693], [4.068, 5.083, 14.968], [9.742, 3.433, 15.374], [7.779, 6.965, 17.436], [7.664, 1.968, 12.997], [9.194, 10.502, 19.678], [3.942, 8.895, 17.878], [1.602, 5.06, 13.835], [6.996, 1.486, 18.561], [2.666, 6.994, 17.698], [3.451, 1.209, 13.815], [1.121, 3.514, 19.626], [8.663, 4.818, 18.004], [2.753, 7.054, 12.666], [2.939, 6.306, 14.227], [10.314, 7.514, 13.239], [2.232, 0.382, 16.054], [5.949, 5.14, 11.444]]}, "run_times": ["melt and quench of 2 cells with the learned potential PET-MAD, 64 runs (167 atoms): 3,600 to 5,682 s each on 4 vCPUs (AMD EPYC).", "r²SCAN relaxation, 127 runs (167 atoms): 162 to 1,112 s each on 16 vCPUs (AMD EPYC, Intel Xeon).", "HSE06 single point, 4 runs (167 atoms): 688 to 862 s each on 16 vCPUs (AMD EPYC, Intel Xeon)."]}